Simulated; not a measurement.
{"formula": "MnPd7", "space_group": "Cmmm", "property": "surface energy and work function", "of": {"face": "(1 1 0)", "terminations": ["Pd, with Pd at 0.63 Å, Pd at 1.23 Å and Mn at 1.84 Å beneath it as cut", "Pd, with Pd at 0.62 Å, Pd at 1.25 Å, Pd at 1.85 Å and Mn at 2.47 Å beneath it as cut"]}, "method": {"name": "r²SCAN on a slab", "program": "dft", "known_error": "In our r²SCAN tests on four faces of Fe and Ni, work functions were 0.25 to 1.0 eV too low, and Fe's mean surface energy matched measurement; other magnets' are untested."}, "notes": ["The slab was started in the crystal's magnetic order, and no other was tried at the face.", "The surface stress is rough: in our test on one face of a metal, it went from 0.8 to 1.9 N/m with the mesh and the thickness.", "The moments are sizes, for each element's outermost atoms, however deep those lie. Each is within a sphere whose radius is about 0.4 of its atom's shortest bond, so a change in that bond at the face changes the value by that alone.", "The cut breaks 53.8 Pd–Pd (2.76 to 2.81 Å) and 4.1 Mn–Pd (2.76 Å) bonds per nm², for the two new faces together.", "The slab's two sides differ, so its energy and stress are their means, and any pair of numbers is in the order of the terminations.", "The slab is bare and stoichiometric. A learned potential (PET-OMat) chose its cut and starting positions, from which r²SCAN relaxed it, with its middle held. A reconstruction may have been missed, and no other thickness was tried.", "The remaining notes are on the crystal's structure and ground state.", "r²SCAN can give a metal moments that are too large, or that the real one lacks, and can choose the wrong order."], "values": {"mean_surface_energy_J_per_m2": 1.83, "work_function_eV": [4.72, 4.82], "mean_tensile_surface_stress_averaged_over_directions_N_per_m": 1.6, "outer_atoms_move_out_from_slab_middle_A": [{"Pd": -0.13}, {"Pd": -0.17}], "moment_within_spheres_of_topmost_atoms_μB": [{"Pd": 0.32, "Mn": 4.19}, {"Pd": 0.23, "Mn": 4.12}], "their_moment_within_spheres_in_the_crystal_μB": [{"Pd": 0.35, "Mn": 4.2}, {"Pd": 0.37, "Mn": 4.2}]}, "structure": {"cell": {"a": 5.518, "b": 11.062, "c": 3.913}, "sites": [["Mn", "2a", 0, 0, 0], ["Pd", "2b", 0.5, 0, 0], ["Pd", "4i", 0, 0.2464, 0], ["Pd", "8q", 0.2491, 0.1241, 0.5]], "relaxed_in": "r²SCAN", "starting_structure": "a guess, made by putting other elements into another crystal's structure, and relaxing or resizing it with learned potentials", "slab": {"atoms": 24, "thickness_A": 14.8, "surface_cell": {"a": 3.91, "b": 6.18, "gamma": 90.0}}}, "ground_state": {"method": "r²SCAN", "program": "dft", "energy_above_hull_meV_per_atom": 3, "magnetic_order": "ferromagnetic"}, "notes_on_the_results": {"notes": ["Another cut of this face gives 1.83 J/m²."]}, "run_times": {"this_property": ["The learned potential PET-OMat, first guess at the structure, which DFT may not use (8 atoms): 7 s on 4 vCPUs (Intel Xeon).", "The learned potential PET-OMat, screening and relaxations of candidate slabs, 3 runs (at most 96 atoms): from 42 s (1 face) to 2.6 min (13 faces) on 16 vCPUs, summing to 4.1 min.", "r²SCAN relaxation in a fixed cell, 5 runs (spin-polarised, cell with vacuum, 4 steps): from 60 s (16 atoms, 70 k-points) to 4.1 min (48 atoms, 30 k-points) on 16 vCPUs (Intel Xeon), summing to 13 min.", "r²SCAN single point, 9 runs (spin-polarised): from 20 s (8 atoms, 1,764 k-points) to 5.4 min (40 atoms, 60 k-points, cell with vacuum) on 16 vCPUs, summing to 17 min.", "Together these used 9.0 vCPU-hours.", "These runs were for 5 cuts of its faces together."]}}